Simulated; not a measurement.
{"step": "CH3C(O)CHC(CH2)O* → CH2C(O)CHC(CH2)O* + H*", "face": "Rh(111)", "about": "Part of a network of reactions for the thermal atomic layer deposition of Rh on itself. The slab was cut from the crystal at rev-vdW-DF2's lattice (a = 3.811 Å), and is 6.6 Å thick, with its lowest 50% of atoms held. In rev-vdW-DF2's tests of this slab with Cl, CO and an adatom, a finer k-mesh than the energies' moved an energy of adsorption by up to 0.01 eV (0.6%), a wider cell (where the site was the same) by 0.04 eV (2.1%), and more held layers by 0.06 eV (3.0%), where the percentages are of those energies' mean size. The clean slab has no moment in rev-vdW-DF2, but r²SCAN+rVV10 has a magnetic state that is 3 meV an atom lower, which isn't used.", "method": "Plane-wave PAW DFT in our DFT code. rev-vdW-DF2 made the structures and vibrations, from starts that learned potentials proposed, and r²SCAN+rVV10, optB88-vdW and RPBE are single points on those structures. optB88-vdW is close kin to rev-vdW-DF2, so their agreement shows little, and RPBE has no dispersion, so it binds large fragments too weakly. A star marks what is adsorbed. Each fragment is alone in its cell on a clean face, where a film that grows is crowded and rough. Energies are electronic, with no zero-point energy unless they say so. The slab is Rh64, with its lowest 32 atoms held, in a cell of 1.01 nm² by 25 Å, with a dipole correction. Its k-mesh is 2×2 shifted for structures and 3×3 shifted for energies, which are extrapolated from a Gaussian smearing of 0.2 eV. Each energy had a search for lower electronic states. rev-vdW-DF2's also tested for a magnet, and the other methods have spin only where it found one. Wavenumbers are with the slab held still, so by the reduced mass the stretch of a bond to one of its atoms is too low, by up to about half where that atom is much the lighter. Reactants and products are each at their lowest found, and apart, from runs that aren't among those timed here. Atoms count as bonded within 1.22 times the sum of their covalent radii plus 0.1 Å, and hollows of different stacking aren't told apart.", "search": "The learned potential PET-MAD began 18 scans and 40 guesses with the bonds half made, and refined the lowest, which it also tried at 24 other places. Another learned potential climbed from 32 copies of the lowest tops. DFT tried 1 of the lowest paths, and a lower one may exist. Moves between sites and conformers are taken to be faster than the step. One calculator jumped between all these structures, which is the likely cause of any warning on its trajectory's energy.", "known_errors": ["Against 15 barriers of small molecules on Ru, Rh, Ir and NiAl, derived from measurements (three are those of functionals that match molecular beams, one of them RPBE), the mean absolute error was 0.41 eV (46% of the mean size) in rev-vdW-DF2, 0.50 (55%) in r²SCAN+rVV10, 0.35 (39%) in optB88-vdW and 0.16 (18%) in RPBE. On average rev-vdW-DF2 put the 7 from the gas 0.56 eV (77%) too low, the 5 splittings on the surface 0.29 eV (31%) too low and the 3 recombinations 0.28 eV (22%) too high. In rev-vdW-DF2, 29 differences between them of over 0.2 eV (0.87 on average) were 58% off, and 86% had the right sign. So rev-vdW-DF2 missed our pass mark (0.2 eV and 25%, with differences under 50% off and 85% right in sign). RPBE met it. Trends between faces are barely tested. No measured case had a halogen, a precursor or a large ligand, or was on Mo or a silicide.", "A random 162 steps were searched again on PET-MAD alone, about three times as hard and from another seed. In rev-vdW-DF2 its top was over 0.1 eV lower (about 14% of a typical barrier) in 24, and that much higher in 11. Only 10 of the lower ones were converged saddles that lead to the products, and those were at most 0.5 eV lower.", "As a test of the program alone, VASP made r²SCAN+rVV10 single points on the same structures for 1099 steps of smaller fragments without spin. Its barriers differed from our DFT code's by a mean 0.004 eV (0.6% of their mean size), and by at most 0.03."], "outcome": "The top is a saddle that was converged on DFT's forces, with a negative curvature along its mode. DFT relaxations from its two sides gave the structures before and after it. Those could stop at 0.05 eV/Å, so either may be a shelf and no true minimum.", "top_above_the_reactants_eV": {"rev-vdW-DF2": 0.26, "r²SCAN+rVV10": 0.2, "optB88-vdW": 0.39, "RPBE": 0.52, "range": "0.32 eV, 93% of their mean size (0.19 eV without RPBE)"}, "reaction_energy_eV": {"rev-vdW-DF2": -0.4, "r²SCAN+rVV10": -0.52, "optB88-vdW": -0.29, "RPBE": -0.12, "range": "0.40 eV, 120% of their mean size (0.23 eV without RPBE)", "signs": "agree"}, "rates": {"about": "By transition-state theory, at kT/h over the highest in free energy of the top and the two sides, with no tunnelling, diffusion or count of equivalent paths. Where two fragments meet, a constant is per site, and is to be multiplied by both coverages. The adsorbate's atoms vibrate harmonically on a rigid slab, with imaginary modes and those under 50 cm⁻¹ raised to that, which understates the entropy of what is loosely bound.", "°C": [200, 300, 400], "forward": {"rev-vdW-DF2_zero_point_change_to_the_top_eV": -0.15, "rev-vdW-DF2_prefactor_over_the_top_at_300_°C_per_s": "8.4e+11", "log10_rate_constant_per_s": {"rev-vdW-DF2": [10.7, 10.9, 11.1], "r²SCAN+rVV10": [11.3, 11.5, 11.6], "optB88-vdW": [9.4, 9.8, 10.2], "RPBE": [7.9, 8.7, 9.2], "range": [3.4, 2.8, 2.4], "range_without_RPBE": [1.9, 1.7, 1.4]}}, "backward": {"rev-vdW-DF2_zero_point_change_to_the_top_eV": -0.03, "rev-vdW-DF2_prefactor_over_the_top_at_300_°C_per_s": "1.7e+13", "log10_rate_constant_per_s": {"rev-vdW-DF2": [6.4, 7.7, 8.5], "r²SCAN+rVV10": [5.8, 7.1, 8.1], "optB88-vdW": [6.2, 7.5, 8.4], "RPBE": [6.7, 7.9, 8.7], "range": [0.9, 0.8, 0.6], "range_without_RPBE": [0.6, 0.6, 0.4]}}}, "in_rev-vdW-DF2": {"apart": {"CH3C(O)CHC(CH2)O*": "C to 1 Rh (×3); O to 1 Rh (×2)", "CH2C(O)CHC(CH2)O*": "C to 1 Rh (×3); O to 1 Rh (×2)", "H*": "H to 3 Rh"}, "along_the_path": {"before": {"eV_against_the_top_on_the_structures_mesh": -0.08, "parting_C9–H12_Å": 1.17, "bonded": "C to 1 Rh (×4); O to 1 Rh (×2); H to 1 Rh"}, "top": {"eV_against_the_top_on_the_structures_mesh": 0.0, "parting_C9–H12_Å": 1.44, "bonded": "C to 1 Rh (×4); O to 1 Rh (×2); H to 1 Rh"}, "after": {"eV_against_the_top_on_the_structures_mesh": -0.5, "parting_C9–H12_Å": 2.36, "bonded": "C to 1 Rh (×3); O to 1 Rh (×2); H to 3 Rh"}}, "at_the_top": {"bonds_to_the_slab_Å": {"C1–Rh(s)": [2.14], "O5–Rh(s)": [2.06], "C6–Rh(s)": [2.12], "C8–Rh(s)": [2.39], "C9–Rh(s)": [2.27], "H12–Rh(s)": [1.68], "O13–Rh(s)": [2.06]}, "own_bonds_Å": {"C1–C4": 1.45, "C4–O5": 1.31, "C4–C6": 1.46, "C6–C8": 1.48, "C8–C9": 1.46, "C8–O13": 1.32}, "bader_charge_e": -0.72, "bader_charges_e": {"C1": -0.11, "C4": 0.67, "O5": -1.05, "C6": -0.1, "C8": 0.65, "C9": -0.1, "O13": -1.02}, "work_function_eV": {"clean": 5.43, "with_it": 4.84}, "d_band_centre_of_the_bonded_atoms_when_clean_eV": -1.77, "largest_move_of_a_slab_atom_Å": 0.16, "wavenumbers_cm-1": "763i 92 115 119 201 251 298 327 340 377 391 406 446 492 589 625 655 714 788 856 891 921 931 985 1066 1090 1144 1242 1261 1314 1355 1378 1410 1646 2991 3000 3030 3075 3093", "structure_Å": "C1 0.00 0.00 2.23; H2 -0.15 1.02 2.60; H3 0.87 -0.51 2.64; C4 -1.19 -0.83 2.14; O5 -1.06 -2.13 2.09; C6 -2.52 -0.22 2.11; H7 -2.62 0.78 2.53; C8 -3.79 -0.98 2.13; C9 -3.90 -2.41 2.42; H10 -4.87 -2.65 2.88; H11 -3.03 -2.86 2.91; H12 -4.02 -3.43 1.42; O13 -4.89 -0.26 2.10; Rh(s) 0.27 0.05 0.11; Rh(s) -1.05 -2.36 0.04; Rh(s) -2.43 0.05 0.02; Rh(s) -3.80 -2.34 0.16; Rh(s) -5.15 0.04 0.07"}}, "run_times": ["a search for a fragment's poses with the learned potential PET-MAD (77 atoms): 256 s on 16 vCPUs (AMD EPYC).", "a search for a step's saddles with the learned potential PET-MAD (77 atoms): 381 s on 16 vCPUs (AMD EPYC).", "rev-vdW-DF2 search for a saddle and its ends in our DFT code, with the learned potential PET-MAD choosing the steps (77 atoms): 307 s on 16 vCPUs (AMD EPYC).", "rev-vdW-DF2 relaxation of a slab in our DFT code (64 atoms): 27 s on 16 vCPUs (AMD EPYC).", "rev-vdW-DF2 single point on a slab in our DFT code, with a search for lower electronic states, 3 runs (64 to 77 atoms): 18 to 335 s each on 16 vCPUs (AMD EPYC).", "r²SCAN+rVV10 single point on a slab in our DFT code, with a search for lower electronic states, 2 runs (64 to 77 atoms): 101 to 186 s each on 16 vCPUs (AMD EPYC).", "optB88-vdW single point on a slab in our DFT code, with a search for lower electronic states, 2 runs (64 to 77 atoms): 40 to 57 s each on 16 vCPUs (AMD EPYC).", "RPBE single point on a slab in our DFT code, with a search for lower electronic states, 2 runs (64 to 77 atoms): 29 to 35 s each on 16 vCPUs (AMD EPYC).", "searches for saddles and their ends with a learned potential, and not DFT (77 atoms): 20 s on one shared H100.", "rev-vdW-DF2 force constants of an adsorbate by finite differences in our DFT code, 3 runs (77 atoms): 318 to 388 s each on 16 vCPUs (AMD EPYC)."]}